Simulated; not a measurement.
{"formula": "LuAuSi", "space_group": "P-6m2", "property": "optical response and colour of a metal", "method": {"name": "r²SCAN", "program": "dft", "known_error": "In our tests on 21 metals, its reflectance near 633 nm missed the measured one by 4 percentage points in the median, but by 19 to 28 in copper, TiN and AuAl₂, and in an earlier test by 38 in VN."}, "notes": ["The spectrum is that of independent particles, without local fields or spin–orbit coupling. The free electrons' damping isn't calculated, but taken as 0.1 eV. The transitions between bands are smeared by 0.1 eV, and their lifetimes, which would smooth peaks and dips, are left out.", "A reflectance is a flat surface's at normal incidence, and the colour is that of its mirror reflection in daylight. They and ε are means over polarisations. The film is free-standing and has that mean ε, and the sunlight is AM1.5G. The sphere is far smaller than the wavelength, and a value for a range is a mean over photon energy. The dip is the lowest clear local minimum from 390 to 750 nm, and its place is only rough.", "r²SCAN puts the filled d bands of Au too high, so any transitions from them begin too low, in a true metal by some tenths of an eV.", "The lowest plasmon is taken as the first energy at which ε₁ rises through zero with an ε₂ under 2, or under 5 if that zero is sharp. The strongest peak of energy loss can lie far higher. Over 8 eV ε₁ often grazes zero, so the plasmon can be many eV wide, and another zero could have counted. Its energy hasn't been tested against measurement."], "structure": {"cell": {"a": 4.282, "c": 7.175}, "sites": [["Lu", "1a", 0, 0, 0], ["Lu", "1b", 0, 0, 0.5], ["Au", "2h", "1/3", "2/3", 0.2181], ["Si", "2i", "2/3", "1/3", 0.2882]], "relaxed_in": "r²SCAN", "starting_structure": "a measured one from the Crystallography Open Database"}, "values": {"unscreened_plasma_energy_of_free_electrons_eV": 2.11, "least_unscreened_plasma_energy_over_polarisations_eV": 1.68, "polarisation_of_plasmon_and_onset": "across c", "lowest_plasmon_eV": 16.46, "interband_onset_eV": null, "reflectance_percent": {"450 nm": 52, "550 nm": 61, "633 nm": 56, "650 nm": 55}, "permittivity_at_633_nm": {"ε1": 4.5, "ε2": 22}, "dip_in_reflectance": {"wavelength_nm": 700, "reflectance_percent": 53}, "interband_ε2": {"0.5 eV": 1.3, "0.75 eV": 2.9, "1 eV": 17, "1.25 eV": 43, "1.5 eV": 39, "2 eV": 21, "3 eV": 13, "5 eV": 9.5}, "colour_CIELAB": {"L*": 81, "a*": -4, "b*": 7, "C*": 8}, "sunlight_absorbed_by_an_opaque_piece_percent": 45, "daylight_through_a_10_nm_film_percent": 20, "width_of_hyperbolic_range_eV": 0.06, "absorption_of_a_small_sphere_in_water_um2_per_um3": {"400 to 700 nm": 13, "700 to 1350 nm": 2.7}, "mean_interband_ε2_from_800_to_2500_nm": 22}, "ground_state": {"method": "r²SCAN", "program": "dft", "energy_above_hull_meV_per_atom": 0, "magnetic_order": "none"}, "notes_on_the_results": {"notes": ["The free electrons' plasma energy is 2.11 eV (2.3 across c and 1.7 along c). The plasmon is given for light polarised across c, where the crystal conducts best. That polarisation's ε₁ first rises through zero at 0.47 eV, but with an ε₂ of 6.4 that is too damped to count as a plasmon. The lowest zero that is sharp, or has little loss, is the plasmon at 16.46 eV.", "Up to 8 eV, the mean ε₂ of the transitions between bands has local peaks of 48 at 1.4 eV and 14 at 4.4 eV. For light polarised across c, the ε₂ of the transitions between bands is already over 1 at 0.3 eV, the lowest energy that is looked at, so no onset is given. A clear window, in which it stays under 1 just above the plasmon, is looked for only where the plasmon lies under 5 eV.", "At 633 nm, by axis, ε is 17 + 17i across c and −21 + 32i along c. Depending on the polarisation, it reflects 47% across c and 74% along c, a contrast of 27 points.", "Between 0.5 and 5 eV, a small sphere of it in water absorbs with its most prominent peak at 3.72 eV, where its cross-section for each volume is 39 μm² per μm³ and ε is −1.5 + 5.9i for the polarisation that absorbs most. By 5 eV that cross-section has risen further, to 50. The sphere's plasmon needs ε₁ near −3.5 and a small ε₂.", "From 0.34 eV to 0.40 eV the crystal is hyperbolic: ε₁ is negative for one polarisation and positive for another, and in both larger in size than ε₂. The loss matters least at 0.36 eV, where ε is −20 + 19i across c and 21 + 6.2i along c. Its lower end is set by the negative ε₁, and just beyond it ε is −26 + 26i across c. Its upper end is set by the negative ε₁, and just beyond it ε is −10 + 11i across c."]}, "run_times": {"this_property": ["r²SCAN single point with independent-particle optics (6 atoms, 600 k-points, 44 empty bands): 20 min on 4 vCPUs (AMD EPYC)."]}}